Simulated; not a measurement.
{"formula": "Ba5Ag2Zn5", "space_group": "C2/m", "property": "Bader charges", "method": {"name": "r²SCAN, with Bader's analysis of the density", "program": "our DFT code", "known_error": "In our tests on over 100 crystals, our DFT code's and VASP's mean charges of an element differed by 0.01 e in the median, and by about 0.3 e at most, in perchlorates, where our DFT code's match a calculation with all the electrons."}, "notes": ["Sites are numbered by element in the order of the structure's list, and are given only where an element's atoms differ by 0.05 e or more.", "A Bader charge is not an oxidation state: in a salt it's usually smaller, and in an alloy it also counts how the atoms share the space.", "Our own script averages the atoms' charges, and gives any maximum of the density on a bond between two like atoms of a non-metal or metalloid to those atoms.", "Electrons between the atoms, as in an electride, count as an atom's unless the density has a maximum there."], "structure": {"cell": {"a": 17.981, "b": 4.495, "c": 13.085, "beta": 131.95}, "sites": [["Ba", "2a", 0, 0, 0], ["Ba", "4i", 0.3158, 0, 0.4203], ["Ba", "4i", 0.3846, 0, 0.1943], ["Ag", "4i", 0.3829, 0, 0.7373], ["Zn", "2c", 0, 0, 0.5], ["Zn", "4i", 0.0731, 0, 0.3193], ["Zn", "4i", 0.2911, 0, 0.8423]], "relaxed_in": "r²SCAN", "starting_structure": "a calculated one from the Alexandria database"}, "values": {"mean_charges_e": {"Ba": 1.11, "Ag": -0.88, "Zn": -0.76}, "charges_of_unlike_sites_e": {"Ba1": 1.17, "Ba2": 1.11, "Ba3": 1.09, "Zn1": -0.94, "Zn2": -0.53, "Zn3": -0.91}, "mean_basin_volumes_Å3": {"Ba": 32.1, "Ag": 30.5, "Zn": 34.4}}, "ground_state": {"method": "r²SCAN", "program": "our DFT code", "energy_above_hull_meV_per_atom": 68, "magnetic_order": "none"}, "run_times": {"this_property": ["Our DFT code, r²SCAN single point with Bader charges (12 atoms, 288 k-points): 29 s on 16 vCPUs (AMD EPYC)."]}}